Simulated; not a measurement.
{"formula": "Y2AuSn", "space_group": "Amm2", "property": "core-level shift in X-ray photoemission", "of": {"line": "Sn 3d", "reference": "white tin, in space group 141"}, "method": {"name": "r²SCAN without spin–orbit coupling, with a core electron lifted to the Fermi level on one atom in a supercell of 48 atoms, and the valence electrons relaxed (ΔSCF). Our own script subtracts the reference crystal's result", "program": "VASP 6.6.1", "known_error": "In our tests on 43 lines of metals it missed the measured shifts by 0.3 eV on average, and Pd's and Pt's in intermetallics were about 0.6 too high."}, "notes": ["A positive shift is a higher binding energy than the reference's. The initial-state part is from the level's depth in the ground state, and the screening part is positive where the hole is screened less well than in the reference. Satellites, vibrations and surfaces are left out.", "The level's depth is from the crystal's own cell, and the screening part from two runs of the supercell with the same settings, with the hole and without. There the hole's atom is a species of its own, and the others may have softer PAW files.", "The reference was calculated at its measured structure."], "values": {"binding_energy_from_the_fermi_level_eV": 484.3, "binding_energy_shift_eV": -0.6, "initial_state_part_eV": -0.77, "screening_part_eV": 0.17, "counted_from": "the Fermi level", "reference_counted_from": "the Fermi level"}, "structure": {"cell": {"a": 4.394, "b": 4.221, "c": 11.234}, "sites": [["Y", "2a", 0, 0, 0], ["Y", "2b", 0.5, 0, 0.2804], ["Au", "2a", 0, 0, 0.7341], ["Sn", "2b", 0.5, 0, 0.562]], "relaxed_in": "r²SCAN", "starting_structure": "a calculated one from the Open Quantum Materials Database"}, "ground_state": {"method": "r²SCAN", "program": "our DFT code", "energy_above_hull_meV_per_atom": 17, "magnetic_order": "none"}, "run_times": {"this_property": ["VASP, r²SCAN ground state with its core levels, 2 runs: 51 s (2 atoms, 4,320 k-points) and 2.1 min (4 atoms, 2,112 k-points) on 16 vCPUs (AMD EPYC).", "VASP, r²SCAN ΔSCF core-level binding energy from a ground state and a core-hole run, 2 runs (3×3×3 k-mesh): 2.8 min (32 atoms) and 13 min (48 atoms) on 16 vCPUs (AMD EPYC).", "Together these used 5.0 vCPU-hours.", "Its runs, timed or not, include those on its reference."]}}